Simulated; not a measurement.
{"formula": "Ga2AtBr", "space_group": "C2/m", "property": "effective masses", "method": {"name": "r²SCAN+rVV10 without spin–orbit coupling or phonons, as the bare bands' conductivity masses, averaged over each edge's carriers at 300 K", "program": "The DFT code and BoltzTraP2 26.3.1", "known_error": "Without spin–orbit coupling, masses in compounds of Tl, Pb, Bi, Po or At can be far off, and in our tests on two lead chalcogenides were about four times the measured ones or more."}, "notes": ["The layers lie in the ab plane.", "A carrier's mass is the harmonic mean over directions.", "The distance to the next band is the least at one k-point, among the states within 0.1 eV of the edge.", "Spin–orbit coupling on its heavy atoms can change the masses markedly.", "Coordinates of k are in the reciprocal axes of the conventional cell.", "The remaining notes are on the crystal's structure and ground state.", "Nearly all the compounds of At from which the hull is built are copies of like elements' compounds, so a missing competing phase is likelier than usual.", "Spin–orbit coupling, left out unless a result names it, is strong in At. In our r²SCAN tests it raised four astatides' formation energies by 0.2 eV per At atom, lowered KAtF₄'s by as much, and narrowed the astatides' gaps by up to 0.9 eV.", "The ground state's two gaps alone don't show whether spin–orbit coupling has inverted the bands.", "With spin–orbit coupling a gap in r²SCAN+rVV10 is usually too narrow, unless the bands are inverted, so it needn't be nearer the real one than the gap without."], "caution": "Some of these results are doubtful; see the notes after them.", "structure": {"cell": {"a": 8.748, "b": 4.594, "c": 14.344, "beta": 103.89}, "sites": [["Ga", "4i", 0.2015, 0, 0], ["Ga", "4i", 0.2949, 0, 0.4997], ["At", "4i", 0.4375, 0, 0.3407], ["Br", "4i", 0.0523, 0, 0.1329]], "relaxed_in": "r²SCAN+rVV10", "starting_structure": "a guess, made by putting other elements into another crystal's structure, with its cell estimated from like compounds, by learned potentials and a fit to DFT's volumes"}, "values": {"electron_mass_mₑ": 0.41, "electron_masses_by_direction_mₑ": {"at 3° from the normal to the bc plane": 0.29, "along b": 0.39, "at 3° from c": 0.76}, "electron_mass_within_layers_mₑ": 0.34, "electron_density_of_states_mass_mₑ": 0.46, "effective_density_of_conduction_states_at_300_K_per_cm3": 7.7e+18, "conduction_bottom_at": "Γ", "distance_to_the_next_conduction_band_eV": 0.17, "hole_mass_mₑ": 0.24, "hole_masses_by_direction_mₑ": {"along b": 0.085, "along a": 1.4, "normal to the ab plane": 14}, "hole_mass_within_layers_mₑ": 0.16, "hole_density_of_states_mass_mₑ": 0.75, "effective_density_of_valence_states_at_300_K_per_cm3": 1.6e+19, "valence_top_at": "zone-boundary point k = (1, 0, 0)", "distance_to_the_next_valence_band_eV": 0.38}, "ground_state": {"method": "r²SCAN+rVV10", "program": "dft", "energy_above_hull_meV_per_atom": 18, "magnetic_order": "none"}, "notes_on_the_results": {"notes": ["Spin–orbit coupling may invert these bands, which would make these masses false.", "The remaining notes are on the crystal's structure and ground state.", "The crystal's relaxation began in space group P-1 with 8 atoms in the primitive cell, and ended within 0.03 Å of the higher symmetry of space group C2/m.", "In r²SCAN+rVV10, a gap as narrow as this crystal's is often half the real one, or less."]}, "run_times": {"this_property": ["r²SCAN+rVV10 single point with band energies, 5 runs (8 atoms, 112 k-points): from 25 s (bands at 110 k-points) to 47 s (bands at 320 k-points) on 16 vCPUs (Intel Xeon), summing to 3.2 min.", "BoltzTraP2, band interpolation and Boltzmann transport (8 atoms, 4 bands, 537 irreducible k-points): 9 s on 4 vCPUs (AMD EPYC).", "Together these used 51 vCPU-minutes."]}}